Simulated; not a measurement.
{"formula": "MnPt5", "space_group": "C2/m", "property": "magnetic moments under pressure", "method": {"name": "r²SCAN, from cells of slightly less and more volume with the shape and atoms relaxed, at 0 K", "program": "dft", "known_error": "In our tests of r²SCAN on three strongly magnetic metals, the net moment's fall with pressure was within 12% of the measured one in two of them, but three times too small in YFe₂, and in 29 crystals whose d ln m/d ln V was 1 or more, another meta-GGA found no magnetic order in half, and typically differed by a factor of two in the rest."}, "notes": ["The values leave out spin–orbit coupling.", "The remaining notes are on the crystal's structure and ground state.", "r²SCAN can give a metal moments that are too large, or that the real one lacks, and can choose the wrong order."], "structure": {"cell": {"a": 12.165, "b": 2.778, "c": 5.522, "beta": 103.48}, "sites": [["Mn", "2a", 0, 0, 0], ["Pt", "2c", 0, 0, 0.5], ["Pt", "4i", 0.3336, 0, 0.1668], ["Pt", "4i", 0.3398, 0, 0.6731]], "relaxed_in": "r²SCAN", "starting_structure": "a calculated one from the Alexandria database"}, "values": {"log_moment_slope_with_log_volume": 0.4, "hydrostatic_bulk_modulus_GPa": 236}, "ground_state": {"method": "r²SCAN", "program": "dft", "energy_above_hull_meV_per_atom": 41, "magnetic_order": "antiferromagnetic"}, "notes_on_the_results": {"notes": ["With 2% less and more volume (steps of 0.02 in ln V), and the shape and atoms relaxed, in the same magnetic order, the pressure changes by +4.98 and −4.47 GPa, which is a bulk modulus of 236 GPa. Each 1% of volume changes a by 0.37%, b by 0.33% and c by 0.30%, and the angles too.", "The integral of the spin density's size, which is 0.76 μB per atom, changes by −0.82% when squeezed and by +0.77% when stretched, so d ln m/d ln V is 0.40.", "The remaining notes are on the crystal's structure and ground state.", "The crystal lies 41 meV per atom above another structure of this formula, one from Alexandria in space group Cmmm."]}, "run_times": {"this_property": ["r²SCAN relaxation in a fixed cell, 11 runs (12 atoms, 560 k-points, spin-polarised): from 59 s (1 step) to 2.2 min (3 steps) on 16 vCPUs (AMD EPYC), summing to 15 min."]}}